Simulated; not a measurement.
{"formula": "Sr2P3", "space_group": "P2_1/c", "property": "relaxed structure and formation energy", "method": {"name": "r²SCAN+rVV10", "program": "dft"}, "notes": ["A learned potential took the relaxation's first steps, and DFT finished it. No distortion of lower symmetry was looked for, except any that an order of spins or orbitals brings, so the crystal may be unstable against one.", "The hull is built from a list of measured and predicted phases of these elements, in the same method. Most of those were relaxed by a learned potential and then loosely by DFT, which in a few left the potential's cell as it was.", "A label such as Sr1 counts that element's sites, in the structure's order.", "The formation energy is relative to fcc Sr (ferromagnetic in r²SCAN+rVV10, unlike the real metal; the moments lower that metal by about 8 meV per Sr atom) and black P (measured enthalpies usually start from red P or else from white P, which lies higher).", "The gap in r²SCAN+rVV10 is typically 20 to 30% too narrow, by our tests."], "structure": {"cell": {"a": 6.061, "b": 11.687, "c": 13.851, "beta": 90.63}, "sites": [["Sr", "4e", 0.0472, 0.0217, 0.2599], ["Sr", "4e", 0.2469, 0.6243, 0.5155], ["Sr", "4e", 0.2526, 0.1255, 0.4908], ["Sr", "4e", 0.4516, 0.7284, 0.267], ["P", "4e", 0.0226, 0.238, 0.6631], ["P", "4e", 0.1108, 0.2026, 0.818], ["P", "4e", 0.2303, 0.1386, 0.0784], ["P", "4e", 0.2657, 0.6077, 0.0868], ["P", "4e", 0.3806, 0.0549, 0.8258], ["P", "4e", 0.4741, 0.0142, 0.6733]], "relaxed_in": "r²SCAN+rVV10", "before_relaxation": {"source": "a guess, made by putting other elements into another crystal's structure, and relaxing or resizing it with learned potentials", "space_group": "P2_1/c", "cell": {"a": 6.099, "b": 11.81, "c": 13.887, "beta": 90.31}, "sites": [["Sr", "4e", 0.0487, 0.0243, 0.2604], ["Sr", "4e", 0.2451, 0.6244, 0.5169], ["Sr", "4e", 0.2541, 0.1249, 0.4905], ["Sr", "4e", 0.4504, 0.7261, 0.2676], ["P", "4e", 0.0213, 0.2374, 0.6626], ["P", "4e", 0.1099, 0.2013, 0.8165], ["P", "4e", 0.2321, 0.1401, 0.0781], ["P", "4e", 0.2654, 0.6066, 0.0864], ["P", "4e", 0.3775, 0.0567, 0.8249], ["P", "4e", 0.4732, 0.0143, 0.6734]]}}, "values": {"formation_energy_eV_per_atom": -1.074, "energy_above_hull_meV_per_atom": 28, "cohesive_energy_eV_per_atom": 3.98, "band_gap_eV": 1.29, "gap_is_direct": false, "least_direct_gap_eV": 1.36, "density_g_per_cm3": 3.63, "volume_Å3_per_atom": 24.53, "magnetic_order": "none", "dimensions_of_bonding": 3, "is_polar": false, "nearest_neighbours_Å": {"P–P": 2.24, "Sr–P": 2.98}, "neighbours": {"Sr1 and Sr4": "9 P at 2.98 to 3.44 Å [1 more P at 3.68 to 3.79 Å]", "Sr2": "8 P at 3.16 to 3.46 Å", "Sr3": "8 P at 3.02 to 3.32 Å", "P1 and P6": "2 P at 2.24 to 2.25 Å (119° apart) and 6 Sr at 3.06 to 3.36 Å", "P2 and P5": "2 P at 2.24 to 2.38 Å (107 to 110° apart) and 5 Sr at 2.98 to 3.46 Å", "P3 and P4": "1 P at 2.24 to 2.25 Å and 6 Sr at 3.02 to 3.44 Å"}, "shortest_distances_of_other_pairs_Å": {"Sr–Sr": 3.63}, "lowest_mixture_of_other_formulas": [{"formula": "Sr3P4", "space_group": "Fdd2", "share_of_atoms": 0.84, "formation_energy_eV_per_atom": -1.16, "structure_is_from": "the Materials Project"}, {"formula": "SrP3", "space_group": "C2/m", "share_of_atoms": 0.16, "formation_energy_eV_per_atom": -0.798, "structure_is_from": "the Materials Project"}], "energy_above_that_mixture_meV_per_atom": 28}, "notes_on_the_results": {"notes": ["Its formula gives only the ratio of its atoms. Judged by their distances, some form P6 groups.", "Through their 9 P, Sr1 and Sr4 each share faces with 6 Sr, edges with 7 Sr, and corners with 7 Sr. Through its 8 P, Sr2 shares faces with 4 Sr, edges with 7 Sr, and corners with 9 Sr. Through its 8 P, Sr3 shares faces with 6 Sr, edges with 5 Sr, and corners with 9 Sr.", "Learned potentials relaxed some other structures of this formula and put them higher, and DFT didn't calculate them. The nearest is in space group Pnna, and is estimated to lie about 90 meV per atom higher.", "The relaxed crystal is itself among the listed phases, one built by analogy with a form of Sr₂Sb₃.", "No moments survive from a start with parallel spins.", "The band gap is indirect, from the zone-boundary point k = (0.5, 0, 0) to a point near k = (0.17, 0, 0.43). The least direct gap lies at a point near k = (0.18, 0, 0.38). Here k is in the reciprocal axes of the conventional cell."], "on_the_method": {"known_error": "On compounds with a large volume per atom in our tests, it missed measured formation enthalpies by 0.06 eV per atom and volumes by 1.7% on average. Its competing phases and elements may have used any of our builds. Put on one zero, their energies agreed within 0.13 meV per atom in nine of ten, but about one magnetic run in fifty ended in another state."}}, "run_times": {"relaxation_and_ground_state": ["The learned potential PET-MAD, first guess at the structure, which DFT may not use (40 atoms): 20 s on 4 vCPUs (AMD EPYC).", "r²SCAN+rVV10 single point, 2 runs (40 atoms): 19 s (12 k-points, spin-polarised) and 25 s (40 k-points) on 16 vCPUs (AMD EPYC).", "r²SCAN+rVV10 relaxation (40 atoms, 12 k-points, 5 steps): 18 s on 16 vCPUs (AMD EPYC).", "r²SCAN+rVV10 single point with band energies, 3 runs (40 atoms, 12 k-points): from 22 s (bands at 20 k-points) to 38 s (bands at 46 k-points) on 16 vCPUs (AMD EPYC), summing to 85 s.", "Together these used 41 vCPU-minutes."]}}